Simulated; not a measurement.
{"what": "the N 1s, O 1s and C 1s XPS lines at a defect", "defect": "interstitial H", "place": "1.2 Å into the amorphous SiO₂ from interface 2, the C face, (000-1), of 4H-SiC under nitrided SiO₂", "stack": "nitrided SiO₂ on the polar faces of 4H-SiC", "series": ["XPS lines: interstitial H in a stack of nitrided SiO₂ on the polar faces of 4H-SiC, by its depth at interface 2, the C face, (000-1), of 4H-SiC under nitrided SiO₂"], "model": "The clean cell has 283 atoms and is 11.1 × 11.1 Å in the plane. It repeats 15 Å of 4H-SiC and 12 Å of amorphous SiO₂, with no vacuum. In the plane the 4H-SiC has r²SCAN's lattice constant (a = 3.078 Å). The film is one small, fully bonded network of about 2.3 g/cm³, which stands in for the glass. It has five N atoms near interface 1, but its band edges and permittivity are taken as the pure oxide's. Interface 1 has six Si–O and five Si–N bonds to the film, with one C adatom on three Si. Interface 2 has three C–Si and three C–O bonds to the film, with eight threefold N atoms in place of C. The cell is one of 48 networks that were annealed by switching bonds under a model of springs, with three H atoms on chosen sorts of site. The learned potential PET-MAD relaxed the lowest, and r²SCAN chose among eight for a low energy, a clean gap, a small field in the channel and a usual density. The cell was aged until 47 anneals and pushes with PET-MAD proposed nothing that r²SCAN put 0.01 eV lower. r²SCAN then relaxed its atoms and its period. A real interface has many local structures, and this is only one.", "method": "XPS binding energies by ΔSCF in VASP 6.6.1, with plane waves to 420 eV and PAW potentials, in the screened hybrid HSE06, the meta-GGA r²SCAN and the GGA PBEsol, each self-consistent. A binding energy is the total energy with one core electron taken from one atom, less the ground state's, with the atoms held. The valence electrons relax about the hole. The hole is spherical and has no spin, and the other core electrons are frozen, so there are no multiplets, spin–orbit splittings, satellites or widths. The structures were relaxed beforehand in our DFT code's HSE06. The runs have the one k-point (¼, ¼, ¼). The electron leaves the cell, and the hole's periodic images are removed by this study's own solution of Komsa and Pasquarello's model, with the layers' calculated optical permittivities. That leaves a lone hole at its nearest interface, with the thick layer on each side going on for ever, and with any layer of under 8.5 Å between them as it is. No layer has free carriers. The defect has the lowest form that a search found near its site, from starts that were built by rule or proposed by learned potentials. It's named as it was built, and its bonds show what it became. Only a few of the added and near atoms have a hole. Most near ones were picked for a bond to an added atom or for the largest change of their potential in our DFT code, so they aren't typical. Each charge has the spin that a search for lower electronic states found in our DFT code, and keeps it with the hole. Of the charges that stayed at the defect, those given are up to three that HSE06 has lowest as the Fermi level crosses the gap of 4H-SiC, with the one at its top, and the neutral one of a bare O vacancy. None under −4 was tried, and those over +4 only for some impurities and added protons. The defect's own images are removed by that model too, with static permittivities, and its cell is lined up with the clean stack at the far atoms. The PAW files are C, H, N, O and Si_GW. VASP's warning from BRMIX comes once, as a charged cell's run starts from neutral atoms' densities, and is harmless there. Where mixing didn't settle, a run went on by direct minimisation, and any error from FEXCP is that first try's.", "known_errors": "Against measurements, this study's HSE06 values (r²SCAN's at metals) were off on average by 0.32 eV (28.4%) in 55 shifts of atoms at interfaces or defects (with the right sign in 50 of the 51 of 0.3 eV or more), 0.33 eV (12.1%) in 16 shifts between layers (with the right sign in 16 of the 16 of 0.3 eV or more) and 0.42 eV (42% of a typical shift of 1 eV) in 38 lines counted from another element's or from a metal's Fermi level. Our marks are 25% with nine right signs in ten for each of the first two groups, and 0.5 eV for the third. By those, the first misses. Without GeO₂'s values, whose miss led us to change Ge's PAW file, the first group was 0.29 eV (26.6%) off, and the first misses. 49 more measured values have no calculated one. A measured peak's assignment to a bonding is itself often inferred, and some were measured on another shell, as Ga's and Ge's 3d. Of the shifts in the first two groups, O's 12 were 0.50 eV (32.1%) off. As a test of the frozen core, HSE06's shifts between gas molecules were set against all-electron ΔSCF in PySCF: N 1s was, on average over 5 shifts, 0.07 eV (2%) off; O 1s was, on average over 15 shifts, 0.02 eV (1%) off; C 1s was, on average over 6 shifts, 0.09 eV (2%) off, mostly too large. In r²SCAN, a cell of twice the area moved six shifts in three clean stacks by up to 0.04 eV (4% of a shift of 1 eV), and a 4 × 4 mesh of k-points by up to 0.01. A shift between two layers includes this model's interface dipole. Its error can only be judged from the band offsets, which have the functional's own error too. Over this study's defects the size checks average 0.02, 0.03 and 0.07 eV at charges 0, ±1 and ±2 (about 9, 3 and 6% of the initial-state changes), though far-reaching forms have none. At ±3 and ±4, where few have one, the correction for the defect's images averages 0.4 eV (25%). No higher charge has one, so those are the least sure. ", "notes": ["With the defect in charge −1, the H is no atom or hydride, but still a proton on an anion, and each electron beyond charge +1 lies on the stack's own atoms beside it; some of its carriers may lie in one of the stack's own traps, and not on the defect."], "conventions": "A shift is positive where the binding energy is higher, and counts from a layer's mean line in the clean stack: O 1s from that of the amorphous SiO₂ and C 1s from that of the 4H-SiC. A mean line is that of the layer's regular inner atoms, with their mean initial state and the mean screening of up to three of them. A shift's initial-state part is that of the core's Kohn–Sham level in the ground state, and its final-state part is the rest, which comes from how the hole is screened. Each binding energy is calculated as a difference from the same line in a gas, and put on an absolute scale by the measured N 1s at 405.56 eV in NH₃ (as given in Huang, J. Chem. Theory Comput., 20, 7990, 2024), O 1s at 539.9 eV in H₂O (as given in Huang, J. Chem. Theory Comput., 20, 7990, 2024) and C 1s at 290.91 eV in CH₄ (as given in Huang, J. Chem. Theory Comput., 20, 7990, 2024). A shift uses no measured value. The valence edge of 4H-SiC is its bulk's, at the layer's middle in the clean stack, in each functional's own bands, and a crystal's includes spin–orbit coupling. Its distance from this cell's last filled level is our DFT code's, with r²SCAN's for PBEsol. A measurement from the Fermi level is higher by that level's height over the edge. An IAO charge is an atom's charge in our DFT code's intrinsic atomic orbitals, in HSE06, without the hole. Atoms keep their numbers in the clean stack. A depth counts from the plane that divides two layers, which an interface's own atoms can lie on either side of. Interface 1 is the Si face, (0001), of 4H-SiC under nitrided SiO₂. Interface 2 is the C face, (000-1), of 4H-SiC under nitrided SiO₂. Added atoms follow the last. A change is an atom's binding energy with the defect, less its own in the clean stack. Places in Å count from the defect's centre, with z across the layers. A size check is what a cell of twice the area, relaxed again, would add to a line's initial-state part, going by the potential at that atom in our DFT code's HSE06. The values don't include it.", "mean_lines_of_the_clean_stack": [{"line": "C 1s", "layer": "4H-SiC", "inner_atoms": 60, "of_which_a_hole_counts_in_the_mean": 1, "shift_eV": "the zero", "C 1s binding energy from the valence edge of 4H-SiC, eV": {"HSE06": 281.51, "r²SCAN": 281.8, "PBEsol": 282.26}, "standard_deviation_of_their_initial_state_shifts_in_PBEsol_eV": 0.09, "slope_of_the_layer's_initial_state_shifts_along_z_in_PBEsol_eV_per_nm": -0.12, "part of the line that is screening by the other layers, in the continuum model, eV": 0.04}, {"line": "O 1s", "layer": "amorphous SiO₂", "inner_atoms": 40, "of_which_a_hole_counts_in_the_mean": 3, "shift_eV": "the zero", "O 1s binding energy from the valence edge of 4H-SiC, eV": {"HSE06": 530.86, "r²SCAN": 531.33, "PBEsol": 531.56}, "standard_deviation_of_their_initial_state_shifts_in_PBEsol_eV": 0.13, "slope_of_the_layer's_initial_state_shifts_along_z_in_PBEsol_eV_per_nm": -0.11, "part of the line that is screening by the other layers, in the continuum model, eV": -0.16}], "the_same_atoms_in_the_clean_stack": [{"atom": "N9", "place": "1.0 Å into the 4H-SiC from interface 2", "bonds_angstrom": {"Si23": 1.775, "Si22": 1.795, "Si25": 1.82}, "bond_angles_degrees": [113, 114, 116], "iao_charge": -1.03, "N 1s binding energy from the valence edge of 4H-SiC, eV": {"HSE06": 396.3, "r²SCAN": 396.66, "PBEsol": 397.0}}, {"atom": "O233", "place": "0.6 Å into the amorphous SiO₂ from interface 2", "bonds_angstrom": {"C10": 1.423, "Si192": 1.608}, "bond_angles_degrees": [139], "iao_charge": -0.66, "O 1s shift, eV": {"HSE06": -0.32, "r²SCAN": -0.34, "PBEsol": -0.27}, "parts_of_PBEsol's_shift_eV": {"initial_state": 0.49, "final_state": -0.76}}, {"atom": "C10", "place": "0.8 Å into the 4H-SiC from interface 2", "bonds_angstrom": {"O233": 1.423, "Si28": 1.915, "Si23": 1.936, "Si26": 1.948}, "iao_charge": -0.55, "C 1s shift, eV": {"HSE06": 2.31, "r²SCAN": 2.29, "PBEsol": 2.21}, "parts_of_PBEsol's_shift_eV": {"initial_state": 1.97, "final_state": 0.24}}], "with_the_defect": [{"charge": "+1", "net_spin_moment_mu_B": 0, "place": "0.1 Å into the amorphous SiO₂ from interface 2", "new_bonds_angstrom": {"N9–H284": 1.03}, "atoms_with_a_hole": [{"atom": "N9", "which": "bonded to the added H", "place": "0.9 Å into the 4H-SiC from interface 2", "bonds_angstrom": {"H284": 1.027, "Si23": 1.874, "Si22": 1.921, "Si25": 1.963}, "iao_charge": -0.85, "N 1s binding energy from the valence edge of 4H-SiC, eV": {"HSE06": 398.96, "r²SCAN": 399.3, "PBEsol": 399.45}, "change_eV": {"HSE06": 2.66, "r²SCAN": 2.64, "PBEsol": 2.45}, "parts_of_PBEsol's_change_eV": {"initial_state": 2.29, "final_state": 0.16}, "size_check_eV": 0.0}, {"atom": "O233", "which": "2.6 Å from the defect's centre", "place": "0.6 Å into the amorphous SiO₂ from interface 2", "bonds_angstrom": {"C10": 1.428, "Si192": 1.623}, "bond_angles_degrees": [137], "iao_charge": -0.67, "O 1s shift, eV": {"HSE06": 0.27, "r²SCAN": 0.24, "PBEsol": 0.27}, "parts_of_PBEsol's_shift_eV": {"initial_state": 1.11, "final_state": -0.84}, "change_eV": {"HSE06": 0.6, "r²SCAN": 0.58, "PBEsol": 0.54}, "parts_of_PBEsol's_change_eV": {"initial_state": 0.62, "final_state": -0.08}, "size_check_eV": 0.02}, {"atom": "C10", "which": "3.1 Å from the defect's centre", "place": "0.8 Å into the 4H-SiC from interface 2", "bonds_angstrom": {"O233": 1.428, "Si23": 1.913, "Si28": 1.922, "Si26": 1.954}, "iao_charge": -0.55, "C 1s shift, eV": {"HSE06": 2.89, "r²SCAN": 2.86, "PBEsol": 2.74}, "parts_of_PBEsol's_shift_eV": {"initial_state": 2.53, "final_state": 0.21}, "change_eV": {"HSE06": 0.59, "r²SCAN": 0.57, "PBEsol": 0.52}, "parts_of_PBEsol's_change_eV": {"initial_state": 0.55, "final_state": -0.03}, "size_check_eV": 0.01}], "near_atoms_angstrom": {"H284": [0.0, 0.0, 0.0], "N9": [-0.04, -0.07, 1.02], "O222": [1.57, -0.94, -1.31], "Si23": [-1.35, 1.14, 1.6], "Si25": [1.75, 0.47, 1.6], "Si22": [-0.47, -1.89, 1.49], "O233": [-0.57, 2.45, -0.5], "Si194": [0.95, -2.48, -1.22], "C10": [-0.79, 2.82, 0.87], "O267": [-0.51, -2.46, -1.93], "N7": [-2.94, 0.59, 1.1], "C6": [0.86, -3.01, 0.66], "N14": [2.13, 2.13, 1.14], "Si217": [3.08, -0.4, -0.89], "C13": [3.01, -0.76, 0.93], "N5": [-2.13, -2.33, 1.05], "O283": [-2.47, 1.35, -1.96]}, "PBEsol's initial-state changes of the near atoms' lines, with no hole, eV": {"N9 1s": 2.29, "O222 1s": 0.73, "Si23 2p": 0.79, "Si25 2p": 0.76, "Si22 2p": 0.82, "O233 1s": 0.62, "Si194 2p": 0.47, "C10 1s": 0.55, "O267 1s": 0.47, "N7 1s": 0.56, "C6 1s": 0.54, "N14 1s": 0.55, "Si217 2p": 0.55, "C13 1s": 0.53, "N5 1s": 0.56, "O283 1s": 0.4}}, {"charge": "−1", "net_spin_moment_mu_B": 0, "place": "0.5 Å into the amorphous SiO₂ from interface 2", "new_bonds_angstrom": {"O233–H284": 1.02}, "broken_bonds_angstrom": {"C10–O233": 2.58}, "atoms_with_a_hole": [{"atom": "N9", "which": "2.8 Å from the defect's centre", "place": "1.0 Å into the 4H-SiC from interface 2", "bonds_angstrom": {"Si22": 1.782, "Si23": 1.798, "Si25": 1.802}, "bond_angles_degrees": [113, 116, 117], "iao_charge": -1.03, "N 1s binding energy from the valence edge of 4H-SiC, eV": {"HSE06": 395.67, "r²SCAN": 396.04, "PBEsol": 396.43}, "change_eV": {"HSE06": -0.63, "r²SCAN": -0.62, "PBEsol": -0.57}, "parts_of_PBEsol's_change_eV": {"initial_state": -0.59, "final_state": 0.02}, "size_check_eV": -0.01}, {"atom": "O233", "which": "bonded to the added H", "place": "1.3 Å into the amorphous SiO₂ from interface 2", "bonds_angstrom": {"H284": 1.021, "Si192": 1.582}, "bond_angles_degrees": [109], "iao_charge": -0.89, "O 1s shift, eV": {"HSE06": -2.39, "r²SCAN": -2.38, "PBEsol": -2.29}, "parts_of_PBEsol's_shift_eV": {"initial_state": -1.83, "final_state": -0.46}, "change_eV": {"HSE06": -2.07, "r²SCAN": -2.04, "PBEsol": -2.02}, "parts_of_PBEsol's_change_eV": {"initial_state": -2.32, "final_state": 0.3}, "size_check_eV": -0.02}, {"atom": "C10", "which": "1.6 Å from the defect's centre", "place": "0.9 Å into the 4H-SiC from interface 2", "bonds_angstrom": {"Si28": 1.805, "Si26": 1.816, "Si23": 1.848}, "bond_angles_degrees": [113, 114, 114], "iao_charge": -1.2, "C 1s shift, eV": {"HSE06": -1.49, "r²SCAN": -1.44, "PBEsol": -1.32}, "parts_of_PBEsol's_shift_eV": {"initial_state": -1.39, "final_state": 0.07}, "change_eV": {"HSE06": -3.79, "r²SCAN": -3.73, "PBEsol": -3.54}, "parts_of_PBEsol's_change_eV": {"initial_state": -3.36, "final_state": -0.18}, "size_check_eV": -0.03}], "near_atoms_angstrom": {"H284": [0.0, 0.0, 0.0], "O233": [0.09, -0.54, -0.86], "C10": [-0.35, 0.6, 1.42], "Si192": [-0.86, 0.08, -1.96], "Si23": [-0.81, -1.12, 1.92], "Si28": [1.31, 1.1, 1.91], "O242": [-1.55, 1.54, -1.67], "N9": [0.43, -2.35, 1.51], "N14": [2.56, -0.15, 1.52], "O271": [2.37, 0.83, -1.67], "Si26": [-1.61, 1.84, 1.82], "O283": [-2.1, -0.94, -2.14], "O230": [0.13, 0.34, -3.23], "N7": [-2.48, -1.67, 1.48], "Si25": [2.1, -1.83, 1.94], "Si206": [1.57, 1.06, -3.04], "N15": [1.69, 2.82, 1.41]}, "PBEsol's initial-state changes of the near atoms' lines, with no hole, eV": {"O233 1s": -2.32, "C10 1s": -3.36, "Si192 2p": -1.0, "Si23 2p": -0.61, "Si28 2p": -0.73, "O242 1s": -0.59, "N9 1s": -0.59, "N14 1s": -0.5, "O271 1s": -0.37, "Si26 2p": -0.78, "O283 1s": -0.72, "O230 1s": -0.68, "N7 1s": -0.47, "Si25 2p": -0.46, "Si206 2p": -0.45, "N15 1s": -0.52}}], "agreement_of_the_functionals_on_the_changes": {"margin": 0.1, "all methods": {"on_each_atom's_sign": {"agree": 6, "disagree": 0}, "on_each_pair's_order": {"agree": 14, "disagree": 0, "too_close_to_tell": 1}}, "r²SCAN against HSE06": {"on_each_atom's_sign": {"agree": 6, "disagree": 0}, "on_each_pair's_order": {"agree": 14, "disagree": 0, "too_close_to_tell": 1}, "mean_difference": 0.00667, "mean_absolute_difference_as_percent_of_the_mean_size": 1.5, "mean_absolute_difference_in_changes_between_atoms_as_percent_of_their_mean_size": 1.4}, "PBEsol against HSE06": {"on_each_atom's_sign": {"agree": 6, "disagree": 0}, "on_each_pair's_order": {"agree": 14, "disagree": 0, "too_close_to_tell": 1}, "mean_difference": 0.00333, "mean_absolute_difference_as_percent_of_the_mean_size": 6.8, "mean_absolute_difference_in_changes_between_atoms_as_percent_of_their_mean_size": 6.8}}, "median minutes for one hole on 32 CPUs, with each functional starting from the last one's orbitals": {"PBEsol": 2.8, "r²SCAN": 3.5, "HSE06": 19.8}, "run_times": ["single points of the ground state in VASP, in PBEsol, then r²SCAN, then HSE06, 3 runs (283 to 284 atoms): 2,122 to 3,292 s each on 32 vCPUs (AMD EPYC, Intel Xeon).", "single points with a core hole in VASP, in PBEsol, then r²SCAN, then HSE06, 13 runs (283 to 284 atoms): 1,193 to 2,200 s each on 32 vCPUs (AMD EPYC, Intel Xeon)."]}